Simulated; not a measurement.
{"formula": "Na2Pd(NO2)4", "space_group": "Pna2_1", "property": "band gap", "method": {"name": "HSE06, without phonons or spin–orbit coupling, but for the values that name the coupling", "program": "dft", "known_error": "We have no test on such crystals, and in our tests on nine compounds of Pd, Pt or Ir without moments, none an oxide, fluoride or chloride, HSE06 missed the measured gap by 0.3 eV on average, either way."}, "notes": ["If this gap lies between the filled and the empty d levels of Pd, excitations within that shell can absorb light far below it.", "Coordinates of k are in the reciprocal axes of the conventional cell."], "values": {"band_gap_eV": 3.69, "gap_type": "indirect", "valence_top_at": "zone-boundary point k = (0, 0.5, 0.5)", "conduction_bottom_at": "Γ", "least_direct_gap_eV": 3.75, "least_direct_gap_at": "Γ", "band_gap_with_spin_orbit_eV": 3.68}, "structure": {"cell": {"a": 15.305, "b": 4.569, "c": 11.223}, "sites": [["Na", "4a", 0.0849, 0.2259, 0], ["Na", "4a", 0.1668, 0.7316, 0.3489], ["Pd", "4a", 0.1243, 0.5002, 0.6741], ["N", "4a", 0.0018, 0.4181, 0.7342], ["N", "4a", 0.1021, 0.217, 0.5355], ["N", "4a", 0.1472, 0.7784, 0.814], ["N", "4a", 0.2466, 0.5902, 0.6155], ["O", "4a", 0.0085, 0.7186, 0.3285], ["O", "4a", 0.0561, 0.0001, 0.5551], ["O", "4a", 0.0629, 0.5046, 0.177], ["O", "4a", 0.1155, 0.7348, 0.914], ["O", "4a", 0.1375, 0.2478, 0.4369], ["O", "4a", 0.1904, 1.0021, 0.7949], ["O", "4a", 0.1885, 0.0057, 0.1708], ["O", "4a", 0.2436, 0.2437, 0.0256]], "relaxed_in": "r²SCAN", "starting_structure": "a measured one from the Crystallography Open Database"}, "ground_state": {"method": "r²SCAN", "program": "dft", "energy_above_hull_meV_per_atom": 88, "band_gap_eV": 2.25, "magnetic_order": "none"}, "notes_on_the_results": {"notes": ["The gap with spin–orbit coupling is HSE06's, less the 0.01 eV that the coupling takes from the gap in r²SCAN on this structure."]}, "run_times": {"this_property": ["HSE06 single point with band energies (60 atoms, 12 k-points, bands at 4 k-points): 76 s on 32 vCPUs (Intel Xeon).", "r²SCAN+SOC single point with band energies (60 atoms, 12 k-points, with a search for the band edges over many further k-points): 16 min on 16 vCPUs (Intel Xeon).", "Together these used 4.8 vCPU-hours.", "Of these, the runs added for a study of the band edges with spin–orbit coupling (methods run: r²SCAN+SOC) used 4.2 vCPU-hours.", "A calculation may also rest on runs that weren't added for it."]}}